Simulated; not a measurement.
{"formula": "C18H20Cl6N2O2Pt", "space_group": "P-1", "property": "band gap under pressure", "method": {"name": "r²SCAN+rVV10, from cells of slightly less and more volume with the shape and atoms relaxed, at 0 K", "program": "dft", "known_error": "In our tests of r²SCAN on nine mostly stiff crystals without moments, the gap's dE/d ln V was on average 1.0 eV from the measured one and its dE/dP 7 meV per GPa, though a soft crystal's error per GPa can be many times that."}, "notes": ["Its molecules, chains or layers are only weakly bound to one another, so the modulus, and any slope per GPa, is rough.", "The slopes leave out spin–orbit coupling, which can change them.", "The remaining notes are on the crystal's structure and ground state.", "In a crystal of molecules, the gap in r²SCAN+rVV10 was typically 35 to 45% narrower than by G₀W₀ in our tests.", "With spin–orbit coupling a gap in r²SCAN+rVV10 is usually too narrow, so it needn't be nearer the real one than the gap without."], "caution": "Some of these results are doubtful; see the notes after them.", "structure": {"cell": {"a": 7.037, "b": 7.994, "c": 10.629, "alpha": 80.38, "beta": 68.76, "gamma": 79.21}, "sites": [["N", "2i", 0.359, 0.4954, 0.2812], ["H", "2i", 0.1129, 0.4251, 0.7426], ["H", "2i", 0.1317, 0.1973, 0.6034], ["H", "2i", 0.1689, 0.7187, 0.7529], ["H", "2i", 0.2227, 0.1048, 0.3714], ["H", "2i", 0.3159, 0.9043, 0.5429], ["H", "2i", 0.2998, 0.3008, 0.9555], ["H", "2i", 0.3767, 0.3072, 0.1668], ["H", "2i", 0.4078, 0.8013, 0.3168], ["H", "2i", 0.4313, 0.573, 0.1922], ["H", "2i", 0.486, 0.8009, 0.0542], ["Pt", "1a", 0, 0, 0], ["C", "2i", 0.1753, 0.5085, 0.6505], ["C", "2i", 0.1956, 0.2812, 0.5115], ["C", "2i", 0.207, 0.6713, 0.6558], ["C", "2i", 0.2248, 0.4468, 0.524], ["C", "2i", 0.247, 0.2292, 0.3851], ["C", "2i", 0.2894, 0.7776, 0.5354], ["C", "2i", 0.3081, 0.5561, 0.4039], ["C", "2i", 0.3312, 0.3403, 0.2695], ["C", "2i", 0.34, 0.722, 0.4101], ["O", "2i", 0.4386, 0.3143, 0.9473], ["Cl", "2i", 0.0467, 0.7012, 0.0147], ["Cl", "2i", 0.1802, 0.9851, 0.1486], ["Cl", "2i", 0.3055, 1.0048, 0.8146]], "relaxed_in": "r²SCAN+rVV10", "starting_structure": "a measured one from the Crystallography Open Database"}, "values": {"gap_slope_with_pressure_meV_per_GPa": -28.5, "gap_slope_with_log_volume_eV": 0.36, "least_direct_gap_slope_with_log_volume_eV": 0.0, "hydrostatic_bulk_modulus_GPa": 12.7}, "ground_state": {"method": "r²SCAN+rVV10", "program": "dft", "energy_above_hull_meV_per_atom": 150, "band_gap_eV": 2.44, "band_gap_with_spin_orbit_eV": 2.28, "magnetic_order": "none"}, "notes_on_the_results": {"notes": ["With 2% less and more volume (steps of 0.02 in ln V), and the shape and atoms relaxed, the pressure changes by +0.28 and −0.23 GPa, which is a bulk modulus of 12.7 GPa. Each 1% of volume changes a by 0.37%, b by 0.38% and c by 0.19%, and the angles too.", "The r²SCAN+rVV10 gap changes by −8 meV when squeezed and by +7 meV when stretched, so dE/d ln V is 0.36 eV and dE/dP is −28.5 meV per GPa.", "The least direct gap changes by +1 meV when squeezed and by +1 meV when stretched, so its dE/d ln V is 0.00 eV and its dE/dP is 0.0 meV per GPa. The two sides differ, so that slope is rough.", "A slope of under 1 eV in the volume is within the method's error, so even its sign is unsure."]}, "run_times": {"this_property": ["r²SCAN+rVV10 relaxation in a fixed cell, 11 runs (49 atoms, 90 k-points): from 20 s (3 steps) to 2.3 min (7 steps) on 16 vCPUs, summing to 14 min.", "r²SCAN+rVV10 single point with band energies, 3 runs (49 atoms, 18 k-points): from 17 s (bands at 38 k-points) to 32 s (bands at 81 k-points) on 16 vCPUs (Intel Xeon), summing to 70 s.", "Together these used 4.1 vCPU-hours."]}}